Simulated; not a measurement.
{"formula": "Y2InAs", "space_group": "R-3m", "property": "Bader charges", "method": {"name": "r²SCAN+rVV10, with Bader's analysis of the density", "program": "our DFT code", "known_error": "In our tests on over 100 crystals, our DFT code's and VASP's mean charges of an element differed by 0.01 e in the median, and by about 0.3 e at most, in perchlorates, where our DFT code's match a calculation with all the electrons."}, "notes": ["A Bader charge is not an oxidation state: in a salt it's usually smaller, and in an alloy it also counts how the atoms share the space.", "Our own script averages the atoms' charges, and gives any maximum of the density on a bond between two like atoms of a non-metal or metalloid to those atoms.", "Electrons between the atoms, as in an electride, count as an atom's unless the density has a maximum there."], "structure": {"cell": {"a": 3.978, "c": 23.645}, "sites": [["Y", "6c", 0, 0, 0.2375], ["In", "3a", 0, 0, 0], ["As", "3b", 0, 0, 0.5]], "relaxed_in": "r²SCAN+rVV10", "starting_structure": "a calculated one from the Alexandria database"}, "values": {"mean_charges_e": {"Y": 1.66, "In": -1.42, "As": -1.91}, "mean_basin_volumes_Å3": {"Y": 17.2, "In": 41.1, "As": 32.5}}, "ground_state": {"method": "r²SCAN+rVV10", "program": "our DFT code", "energy_above_hull_meV_per_atom": 106, "magnetic_order": "none"}, "run_times": {"this_property": ["Our DFT code, r²SCAN+rVV10 single point with Bader charges (4 atoms, 2,646 k-points): 11 s on 16 vCPUs (Intel Xeon)."]}}